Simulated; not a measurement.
{"formula": "Na5RhO4", "space_group": "C2/m", "property": "magnetic ground state among collinear orders", "method": {"name": "r²SCAN", "program": "dft", "known_error": "On insulators without a U in our tests, it told rightly whether a magnet has a net moment or is an antiferromagnet in 124 of 135, missed measured ordered moments by 0.4 μB on average, and gave an order to 9 of 22 that really have none. Its competing phases and elements may have used any of our builds. Put on one zero, their energies agreed within 0.13 meV per atom in nine of ten, but about one magnetic run in fifty ended in another state."}, "notes": ["The moments are spins alone, and a site's is that within a sphere whose radius is about 0.4 of its atom's shortest bond. That holds only a third to three quarters of a 4d or 5d ion's spin."], "caution": "Some of these results are doubtful; see the notes after them.", "structure": {"cell": {"a": 5.465, "b": 10.009, "c": 5.497, "beta": 109.15}, "sites": [["Na", "2a", 0, 0, 0], ["Na", "4g", 0, 0.3008, 0], ["Na", "4h", 0, 0.1852, 0.5], ["Rh", "2d", 0, 0.5, 0.5], ["O", "8j", 0.2188, 0.3622, 0.729]], "relaxed_in": "r²SCAN", "starting_structure": "a calculated one, made by putting other elements into a structure from the Materials Project or the Crystallography Open Database and relaxing it with the learned potential PET-OMat"}, "values": {"magnetic_order": "antiferromagnetic", "kind_of_order_is_decided_in_this_method": true, "net_moment_μB_per_formula_unit": 0.0, "site_moments_μB": {"Rh": [1.12, -1.12], "O": [0.14, -0.14]}, "list_of_orders": [{"order": "the ground state's order (spins opposed in all of the Rh–Rh pairs at 5.46 Å, none at 5.50 Å and half at 5.70 Å)", "energy_meV_per_magnetic_atom": -4.4}, {"order": "spins opposed in none of the Rh–Rh pairs at 5.46 Å, all at 5.50 Å and all at 5.70 Å", "energy_meV_per_magnetic_atom": -4.3}, {"order": "spins opposed in none of the Rh–Rh pairs at 5.46 Å, all at 5.50 Å and none at 5.70 Å", "energy_meV_per_magnetic_atom": -4.1}, {"order": "spins opposed in all of the Rh–Rh pairs at 5.46 Å, all at 5.50 Å and half at 5.70 Å", "energy_meV_per_magnetic_atom": -0.7}, {"order": "parallel spins", "energy_meV_per_magnetic_atom": 0}]}, "ground_state": {"method": "r²SCAN", "program": "dft", "energy_above_hull_meV_per_atom": 27}, "notes_on_the_results": {"notes": ["By their coarse meshes of k-points, the list's energies can be several meV off.", "Spins are opposed in all of the Rh–Rh pairs at 5.46 Å and in none at 5.50 Å. The spins form alternating (110) layers, 4.6 Å apart.", "This is the lowest state found from seven collinear starts. The list's distances and energies, per Rh, are from rougher runs with fewer k-points, on the structure relaxed from parallel spins. With the full k-points, and relaxed only where that promised a gain, this state lies 4.4 meV per Rh below parallel spins. Relaxing this order promised next to no gain, so its structure is the one to which the parallel start relaxed. The list leaves out further states, from −0.3 up.", "Without a U, the gap in r²SCAN of a compound with moments on an open d shell can be several times too narrow.", "The ground state leaves out spin–orbit coupling, which is strong on Rh, and can change or remove the moments, and with them the order and any gap."]}}